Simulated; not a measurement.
{"property": "core-level binding energies and their shifts (XPS)", "surface": "bare Al(111)", "species": "SiH2I2 (diiodosilane), adsorbed whole. 2 of its I are each bonded to 1 Al of the surface; its Si is bonded to 1 Al of the surface.", "structure_from": "r²SCAN+rVV10 in our DFT code relaxed it, after a search with a learned potential. It's the lowest structure found in which the adsorbate stays whole, and its reactions, which may lead lower, weren't searched for. In that functional it lies at -1.39 eV from the clean slab and the free adsorbate.", "series": ["Core levels after adsorption of SiH2I2 on the close-packed faces of bare metals, changing the metal"], "slab": "The slab was cut from the bulk crystal, with 4 atomic layers. The lowest 2 are held at the bulk's places. Here its cell has 64 Al, Si, 2 H and 2 I in all, on 1.10 nm², which makes 0.91 of the added species per nm².", "definition": "A binding energy is the energy that takes one electron out of that atom's core shell, with the other electrons relaxed and the nuclei held, as in the main line of an X-ray photoelectron spectrum (XPS). It counts from the Fermi level. For a shift from a gas, the clean face's work function is added. A shift is this line less the other, so that a positive one is a higher binding energy. Its initial-state part is the change in the depth of the shell's Kohn–Sham level without a hole, and its final-state part is the rest, which is negative where the hole is better screened. Satellites, multiplets and vibrations are left out.", "method": "Plane-wave PAW DFT in VASP 6.6.1, in r²SCAN, RPBE and PBEsol, all on that one structure, with a cutoff of 450 eV, real-space projectors, Gaussian smearing of 0.15 eV, a Γ-centred 3×3 mesh, and the Coulomb kernel cut off across the vacuum. The PAW files are Al_GW, Si_GW, H and I. Each energy is the difference of two self-consistent total energies, with and without the hole (ΔSCF). The hole is spherical and has no spin, and the rest of the core is frozen. The runs have no spin. The electron goes to the Fermi level. Our own classical correction, for a charge and its mirror image with the calculated dipole, takes out the repulsion of the hole's periodic images. Charges are Bader's, from critic2, and count the hole's own. They're only a rough guide to a shift, since a hole makes its atom's basin swell, and the border between two atoms of one element moves easily. So a species' gain of Bader electrons overstates what the hole draws from the slab, most of all where its atom is bonded to the surface. A bond here is a distance within about 0.4 Å of the sum of two covalent radii.", "scale": "The calculation gives only differences, so each functional is made to match one measured line of each element, which no shift depends on: Si 2p3/2 at 107.1 eV in SiH4 gas (our estimate from the 107.3 eV that Ozaki et al., 2016 give for Si 2p, which we take for the doublet's centre); I 3d5/2 at 627.56 eV in HI gas (as given by Beach, 1985); Al 2p3/2 at 72.7 eV from the Fermi level in aluminium (as given by Preobrajenski et al., 2021).", "known_errors": "Our lab check was on faces of metals, clean and with atoms or small molecules. r²SCAN missed 19 measured shifts of the substrate's own top atoms by 0.07 eV on average, or 20% of their mean size (RPBE by 0.06 eV and PBEsol by 0.06 eV), and by 0.1 at most, and had the right sign in 15 of the 15 of 0.2 eV or more. It missed 34 binding energies by 0.20 eV on average, or 0.05% (RPBE by 0.26 eV and PBEsol by 0.27 eV), and by 0.7 at most. In a change of those from one species or surface to another it missed by 0.29 eV, or 23% of the changes' mean size. That met our own marks. It had no case like this one, with such a species on this sort of substrate, so these values' errors may be larger. On the molecules by which we chose the PAW files, r²SCAN's shifts differed on average from those of all-electron PySCF, whose whole core relaxes, by 0.18 eV for Si (7%; 6 molecules; 0.11 eV in the final-state part alone), 0.05 eV for I (1%; 3 molecules; 0.32 eV in the final-state part alone) and 0.15 eV for Al (6%; 6 molecules; 0.09 eV in the final-state part alone). In tests on Al, Cu or Ru, a line moved by 0.02 eV on average and 0.07 at most with the holes twice as far apart, at the same coverage (6 holes, in PBEsol); by 0.01 eV on average and 0.02 at most with a finer k-mesh (6 holes, in PBEsol); by 0.04 eV on average and 0.14 at most with a cutoff of 600 eV and exact projectors (6 holes, in r²SCAN). At the top of a tall species the holes' distance moved one by 0.11 eV. No thicker slab of a metal was tested. No shift of a surface species from a free molecule was checked against measurements, and such a one also has the error of the face's vacuum level. The lines are for this coverage, and include the field of the species in the other cells. In three PBEsol tests outside metals, a quarter of the coverage moved a line by 0.14 to 0.37 eV, or 14 to 27% of the species' change to the vacuum level. A line also depends on its structure: bonds 0.02 Å shorter moved one molecule's Hf 4f by 0.22 eV.", "substrate": {"about": "Its own lines are of a hole in a supercell of 64 atoms of the bulk crystal, at the slab's calculated lattice. The scales' crystals have lattices of their own, so even a pure metal's line can differ a little from the one that sets its scale.", "binding_energy_eV": {"Al 2p3/2": {"r²SCAN": 72.65, "RPBE": 72.64, "PBEsol": 72.64}}, "clean_face's_work_function_eV": {"r²SCAN": 4.07, "RPBE": 3.97, "PBEsol": 4.1}, "work_function_with_the_species_in_r²SCAN_eV": 4.58}, "lines": [{"line": "Si 2p3/2", "atom": "Si1", "which_is": "Si in SiH2I2, bonded to 2 H and 2 I, and to Al of the surface", "atoms_like_it_with_itself": 1, "bond_lengths_ang": {"H": [1.48, 1.48], "I": [2.86, 2.86], "surface Al": [2.52]}, "height_over_the_clean_face's_outermost_heavy_atom_ang": 2.8, "binding_energy_eV": {"r²SCAN": 99.97, "RPBE": 99.99, "PBEsol": 100.05}, "shifts": [{"from": "free SiH2I2's Si bonded to 2 H and 2 I", "eV": {"r²SCAN": -3.99, "RPBE": -3.89, "PBEsol": -3.82}, "initial-state_part_in_r²SCAN_eV": -1.53, "final-state_part_in_r²SCAN_eV": -2.46}], "in_r²SCAN": {"bader_charge_without_and_with_the_hole_e": [1.14, 0.55], "species'_gain_of_bader_electrons_with_the_hole": 0.65, "correction_for_the_hole's_images_already_included_eV": -0.02}}, {"line": "I 3d5/2", "atom": "I2", "which_is": "I in SiH2I2, bonded to Si, and to Al of the surface", "atoms_like_it_with_itself": 2, "bond_lengths_ang": {"Si": [2.86], "surface Al": [2.75]}, "height_over_the_clean_face's_outermost_heavy_atom_ang": 3.0, "binding_energy_eV": {"r²SCAN": 619.42, "RPBE": 619.48, "PBEsol": 619.5}, "shifts": [{"from": "free SiH2I2's I bonded to Si", "eV": {"r²SCAN": -3.15, "RPBE": -3.14, "PBEsol": -3.05}, "initial-state_part_in_r²SCAN_eV": -0.56, "final-state_part_in_r²SCAN_eV": -2.59}], "in_r²SCAN": {"bader_charge_without_and_with_the_hole_e": [-0.62, -0.07], "species'_gain_of_bader_electrons_with_the_hole": 0.49, "correction_for_the_hole's_images_already_included_eV": -0.03}}, {"line": "Al 2p3/2", "atom": "Al3", "which_is": "surface Al bonded to 9 Al, and to I of the species", "atoms_like_it_with_itself": 2, "bond_lengths_ang": {"Al": "2.80 to 2.96", "species I": [2.75]}, "height_over_the_clean_face's_outermost_heavy_atom_ang": 0.2, "binding_energy_eV": {"r²SCAN": 72.91, "RPBE": 72.94, "PBEsol": 72.95}, "shifts": [{"from": "the substrate's own line", "eV": {"r²SCAN": 0.26, "RPBE": 0.3, "PBEsol": 0.31}, "initial-state_part_in_r²SCAN_eV": 0.28, "final-state_part_in_r²SCAN_eV": -0.02}], "in_r²SCAN": {"bader_charge_without_and_with_the_hole_e": [0.43, -0.92], "correction_for_the_hole's_images_already_included_eV": 0.0}}, {"line": "Al 2p3/2", "atom": "Al4", "which_is": "surface Al bonded to 9 Al, and to Si of the species", "atoms_like_it_with_itself": 1, "bond_lengths_ang": {"Al": "2.84 to 3.01", "species Si": [2.52]}, "height_over_the_clean_face's_outermost_heavy_atom_ang": 0.3, "binding_energy_eV": {"r²SCAN": 72.59, "RPBE": 72.65, "PBEsol": 72.65}, "shifts": [{"from": "the substrate's own line", "eV": {"r²SCAN": -0.06, "RPBE": 0.0, "PBEsol": 0.01}, "initial-state_part_in_r²SCAN_eV": -0.08, "final-state_part_in_r²SCAN_eV": 0.02}], "in_r²SCAN": {"bader_charge_without_and_with_the_hole_e": [0.58, -0.95], "correction_for_the_hole's_images_already_included_eV": 0.0}}], "agreement_of_the_functionals": {"shifts_whose_sign_they_agree_on": 3, "shifts_whose_sign_they_disagree_on": 0, "other_shifts_within_0.1_eV_of_zero_in_one_or_more": 1, "their_mean_span": "0.10 eV, or 5% of the shifts' mean size"}, "clean_face's_top_atoms'_binding_energies_in_r²SCAN_eV": ["Al bonded to 9 Al, 0.0 Å deep: 72.58", "Al bonded to 12 Al, 2.3 Å deep: 72.63"], "structure": {"about": "In Å, with z along the outward normal. The atoms with lines are numbered, and the rest of the species and the slab's nearest atoms follow.", "cell_ang": [[11.281, 0.0, 0.0], [-5.641, 9.77, 0.0], [0.0, 0.0, 21.0]], "atoms": ["Si1 0.00 0.00 0.00", "I2 1.44 -2.47 0.17", "Al3 -1.42 2.47 -2.60", "Al4 0.00 0.00 -2.52", "H 1.05 0.62 0.84", "H -1.05 -0.61 0.86", "I -1.45 2.46 0.15", "Al 1.43 -2.47 -2.58", "Al -2.82 4.89 -2.83", "Al 0.00 4.90 -2.81", "Al 2.82 -0.01 -2.80", "Al 1.41 2.45 -2.80", "Al -4.26 2.44 -2.79", "Al -1.43 -2.46 -2.79", "Al -2.85 -0.01 -2.80", "Al -1.39 0.82 -5.04", "Al -2.81 3.24 -5.09", "Al -0.02 3.24 -5.09", "Al 0.02 -1.61 -5.04", "Al 1.39 0.80 -5.07"]}, "run_times": ["the ground state of a slab in VASP, in PBEsol and then RPBE and then r²SCAN (69 atoms): 421 s on 16 vCPUs (Intel Xeon).", "a core hole of a slab in VASP, in PBEsol and then RPBE and then r²SCAN, 4 runs (69 atoms): 309 to 468 s each on 16 vCPUs (AMD EPYC)."]}